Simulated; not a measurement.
{"step": "Ti(CH3CH(CH2)CH3)Cl3* → TiCl3* + CH3CH(CH2)CH3*", "abbreviations": {"CH3CH(CH2)CH3": "isobutyl, C4H9"}, "face": "γ-TiAl(110)", "about": "Part of a network of reactions for the thermal atomic layer deposition of TiAl on itself. The slab was cut from the crystal at rev-vdW-DF2's lattice (a = 2.808, c = 4.064 Å), and is 8.4 Å thick, with its lowest 57% of atoms held and Al outermost. Its indices are those of the usual four-atom cell, whose a is √2 times that one. In rev-vdW-DF2 it had the lowest surface energy, by only 1 to 3%, of 8 endings of 5 low-index faces that aren't polar, each in its smallest cell, at chemical potentials midway between those of the film's equilibria with its two neighbouring solids. In rev-vdW-DF2's tests of this slab with Cl, CO and an adatom, a finer k-mesh than the energies' moved an energy of adsorption by up to 0.02 eV (1.3%), a wider cell (where the site was the same) by 0.02 eV (1.4%), and more held layers by 0.09 eV (6.0%), where the percentages are of those energies' mean size. The film is taken to be this form of the crystal, though it may grow in another, or be amorphous. The clean slab has no moment in rev-vdW-DF2, but r²SCAN+rVV10 has a magnetic state that is 5 meV an atom lower, which isn't used.", "method": "Plane-wave PAW DFT in our DFT code. rev-vdW-DF2 made the structures and vibrations, from starts that learned potentials proposed, and r²SCAN+rVV10, optB88-vdW and RPBE are single points on those structures. optB88-vdW is close kin to rev-vdW-DF2, so their agreement shows little, and RPBE has no dispersion, so it binds large fragments too weakly. A star marks what is adsorbed. Each fragment is alone in its cell on a clean face, where a film that grows is crowded and rough. Energies are electronic, with no zero-point energy unless they say so. The slab is Al48Ti36, with its lowest 48 atoms held, in a cell of 1.37 nm² by 27.5 Å, with a dipole correction. Its k-mesh is 2×2 shifted for structures and 3×3 for energies, which are extrapolated from a Gaussian smearing of 0.2 eV. Each energy had a search for lower electronic states. rev-vdW-DF2's also tested for a magnet, and the other methods have spin only where it found one. Wavenumbers are with the slab held still, so by the reduced mass the stretch of a bond to one of its atoms is too low, by up to about half where that atom is much the lighter. Reactants and products are each at their lowest found, and apart, from runs that aren't among those timed here. Atoms count as bonded within 1.22 times the sum of their covalent radii plus 0.1 Å, and hollows of different stacking aren't told apart.", "search": "The learned potential PET-MAD began 18 scans and 40 guesses with the bonds half made, and refined the lowest, which it also tried at 24 other places. Another learned potential climbed from 32 copies of the lowest tops. DFT tried 3 of the lowest paths, and a lower one may exist. Moves between sites and conformers are taken to be faster than the step. One calculator jumped between all these structures, which is the likely cause of any warning on its trajectory's energy.", "known_errors": ["Against 15 barriers of small molecules on Ru, Rh, Ir and NiAl, derived from measurements (three are those of functionals that match molecular beams, one of them RPBE), the mean absolute error was 0.41 eV (46% of the mean size) in rev-vdW-DF2, 0.50 (55%) in r²SCAN+rVV10, 0.35 (39%) in optB88-vdW and 0.16 (18%) in RPBE. On average rev-vdW-DF2 put the 7 from the gas 0.56 eV (77%) too low, the 5 splittings on the surface 0.29 eV (31%) too low and the 3 recombinations 0.28 eV (22%) too high. In rev-vdW-DF2, 29 differences between them of over 0.2 eV (0.87 on average) were 58% off, and 86% had the right sign. So rev-vdW-DF2 missed our pass mark (0.2 eV and 25%, with differences under 50% off and 85% right in sign). RPBE met it. Trends between faces are barely tested. No measured case had a halogen, a precursor or a large ligand, or was on Mo or a silicide.", "In all 26 whole reactions that were checked against tabulated enthalpies (of metal halides, carbonyls and RuO₄), all four methods put the way from the gaseous precursor to the film too far uphill, by a mean 1.6 to 1.9 eV a molecule (47% to 57% of the mean size). Their spread doesn't show this error, and how it's shared among the steps is unknown.", "A random 162 steps were searched again on PET-MAD alone, about three times as hard and from another seed. In rev-vdW-DF2 its top was over 0.1 eV lower (about 14% of a typical barrier) in 24, and that much higher in 11. Only 10 of the lower ones were converged saddles that lead to the products, and those were at most 0.5 eV lower.", "As a test of the program alone, VASP made r²SCAN+rVV10 single points on the same structures for 1099 steps of smaller fragments without spin. Its barriers differed from our DFT code's by a mean 0.004 eV (0.6% of their mean size), and by at most 0.03."], "outcome": "The top is a saddle that was converged on DFT's forces, with a negative curvature along its mode. DFT relaxations from its two sides gave the structures before and after it. Those could stop at 0.05 eV/Å, so either may be a shelf and no true minimum.", "top_above_the_reactants_eV": {"rev-vdW-DF2": 0.61, "r²SCAN+rVV10": 0.67, "optB88-vdW": 0.63, "RPBE": 0.56, "range": "0.11 eV, 18% of their mean size (0.06 eV without RPBE)"}, "reaction_energy_eV": {"rev-vdW-DF2": 0.35, "r²SCAN+rVV10": 0.46, "optB88-vdW": 0.33, "RPBE": -0.05, "range": "0.51 eV, 171% of their mean size (0.13 eV without RPBE)", "signs": "differ, but only by RPBE's"}, "rates": {"about": "By transition-state theory, at kT/h over the highest in free energy of the top and the two sides, with no tunnelling, diffusion or count of equivalent paths. Where two fragments meet, a constant is per site, and is to be multiplied by both coverages. The adsorbate's atoms vibrate harmonically on a rigid slab, with imaginary modes and those under 50 cm⁻¹ raised to that, which understates the entropy of what is loosely bound.", "°C": [200, 300, 400], "forward": {"rev-vdW-DF2_zero_point_change_to_the_top_eV": -0.06, "rev-vdW-DF2_prefactor_over_the_top_at_300_°C_per_s": "3.2e+13", "log10_rate_constant_per_s": {"rev-vdW-DF2": [7.6, 8.7, 9.4], "r²SCAN+rVV10": [7.0, 8.2, 9.0], "optB88-vdW": [7.4, 8.5, 9.3], "RPBE": [8.1, 9.1, 9.8], "range": [1.1, 0.9, 0.8], "range_without_RPBE": [0.6, 0.5, 0.4]}}, "backward": {"rev-vdW-DF2_zero_point_change_to_the_top_eV": -0.03, "rev-vdW-DF2_prefactor_over_the_top_at_300_°C_per_s": "1.4e+12", "log10_rate_constant_per_s": {"rev-vdW-DF2": [9.6, 10.0, 10.4], "r²SCAN+rVV10": [10.2, 10.5, 10.8], "optB88-vdW": [9.2, 9.7, 10.1], "RPBE": [5.9, 7.0, 7.8], "range": [4.3, 3.5, 3.0], "range_without_RPBE": [1.0, 0.8, 0.7]}}}, "in_rev-vdW-DF2": {"apart": {"Ti(CH3CH(CH2)CH3)Cl3*": "Ti to 4 Al and 1 Ti; C to 1 Al; Cl to 1 Al (×3)", "TiCl3*": "Ti to 4 Al and 1 Ti; Cl to 1 Al (×3)", "CH3CH(CH2)CH3*": "C to 1 Al"}, "along_the_path": {"before": {"eV_against_the_top_on_the_structures_mesh": -0.61, "parting_Ti1–C2_Å": 2.38, "bonded": "Ti to 4 Al and 1 Ti; C to 1 Al; Cl to 1 Al (×3)"}, "top": {"eV_against_the_top_on_the_structures_mesh": 0.0, "parting_Ti1–C2_Å": 3.8, "bonded": "Ti to 4 Al and 1 Ti; C to 2 Al; Cl to 1 Al (×3)"}, "after": {"eV_against_the_top_on_the_structures_mesh": -0.31, "parting_Ti1–C2_Å": 4.73, "bonded": "Ti to 4 Al and 1 Ti; C to 1 Al; Cl to 1 Al (×3)"}}, "at_the_top": {"bonds_to_the_slab_Å": {"Ti1–Ti(s)": [2.67], "Ti1–Al(s)": [2.8, 2.89, 2.93, 3.13], "C2–Al(s)": [2.25, 2.25], "Cl15–Al(s)": [2.44], "Cl16–Al(s)": [2.53], "Cl17–Al(s)": [2.39]}, "own_bonds_Å": {"C2–C5": 1.54, "C5–C7": 1.53, "C5–C11": 1.53, "Ti1–Cl15": 2.38, "Ti1–Cl16": 2.34, "Ti1–Cl17": 2.39}, "bader_charge_e": -1.93, "bader_charges_e": {"Ti1": 1.13, "C2": -0.84, "C5": 0.07, "C7": 0.01, "C11": 0.02, "Cl15": -0.75, "Cl16": -0.73, "Cl17": -0.75}, "work_function_eV": {"clean": 4.29, "with_it": 4.35}, "d_band_centre_of_the_bonded_atoms_when_clean_eV": 1.13, "largest_move_of_a_slab_atom_Å": 0.19, "wavenumbers_cm-1": "32i 53 58 63 73 84 94 114 123 132 143 150 159 182 212 227 253 290 294 296 342 376 415 495 798 895 928 940 960 1038 1127 1154 1156 1285 1301 1334 1346 1368 1429 1435 1446 1451 2801 2847 2856 2920 2924 2983 2985 2993 2997", "structure_Å": "Ti1 0.00 0.00 1.49; C2 2.33 -2.98 1.81; H3 1.60 -3.79 2.03; H4 1.76 -2.14 2.26; C5 3.65 -3.19 2.59; H6 4.43 -3.52 1.88; C7 4.13 -1.89 3.23; H8 3.41 -1.53 3.98; H9 4.25 -1.09 2.47; H10 5.10 -2.04 3.72; C11 3.48 -4.30 3.63; H12 3.19 -5.25 3.16; H13 2.71 -4.03 4.38; H14 4.43 -4.48 4.17; Cl15 1.90 1.01 2.51; Cl16 -1.15 -1.80 2.46; Cl17 -1.53 1.59 2.42; Ti(s) 0.08 -0.12 -1.17; Al(s) -1.98 -1.56 0.08; Al(s) 2.26 -1.59 0.03; Al(s) -2.03 1.33 0.09; Al(s) 2.28 1.21 0.11; Al(s) 2.19 -4.29 -0.02"}}, "doubts": ["Some of these results are doubtful; see the notes after them."], "notes_on_the_results": {"doubts": ["TiCl3* has a moment, but r²SCAN+rVV10 would make the whole slab a magnet. So that method ran without spin, and its energy includes rev-vdW-DF2's change with spin, of -0.01 eV.", "TiCl3* has a moment in RPBE that differs from rev-vdW-DF2's by over 2 μB, so that energy may include the slab's own magnetism."]}, "run_times": ["a search for a fragment's poses with the learned potential PET-MAD (101 atoms): 864 s on 16 vCPUs (AMD EPYC).", "a search for a step's saddles with the learned potential PET-MAD (101 atoms): 1,206 s on 16 vCPUs (AMD EPYC).", "rev-vdW-DF2 search for a saddle and its ends in our DFT code, with the learned potential PET-MAD choosing the steps, 2 runs (101 atoms): 1,827 to 3,504 s each on 16 vCPUs (Intel Xeon).", "rev-vdW-DF2 relaxation of a slab in our DFT code (84 atoms): 24 s on 16 vCPUs (AMD EPYC).", "rev-vdW-DF2 single point on a slab in our DFT code, with a search for lower electronic states, 3 runs (84 to 101 atoms): 22 to 483 s each on 16 vCPUs (AMD EPYC).", "r²SCAN+rVV10 single point on a slab in our DFT code, with a search for lower electronic states, 2 runs (84 to 101 atoms): 122 to 336 s each on 16 vCPUs (AMD EPYC, Intel Xeon).", "optB88-vdW single point on a slab in our DFT code, with a search for lower electronic states, 2 runs (84 to 101 atoms): 37 to 89 s each on 16 vCPUs (AMD EPYC, Intel Xeon).", "RPBE single point on a slab in our DFT code, with a search for lower electronic states, 2 runs (84 to 101 atoms): 27 to 51 s each on 16 vCPUs (AMD EPYC).", "searches for saddles and their ends with a learned potential, and not DFT (101 atoms): 49 s on one shared H100.", "rev-vdW-DF2 force constants of an adsorbate by finite differences in our DFT code, 3 runs (101 atoms): 444 to 1,805 s each on 16 vCPUs (AMD EPYC, Intel Xeon)."]}